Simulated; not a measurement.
{"formula": "VBrCl", "space_group": "P3m1", "property": "band gap", "method": {"name": "HSE06, without phonons or spin–orbit coupling", "program": "dft", "known_error": "In our tests on 44 magnetic insulators of 3d metals, HSE06 missed the measured gap, mostly an edge of absorption, by 0.7 eV on average, and was usually too wide."}, "notes": ["Whether the gap is direct is judged in the zone of the magnetic cell, which is 4 times as large as the crystal's primitive cell and folds its bands.", "Excitations within a partly filled d shell can absorb light far below this gap.", "The remaining notes are on the crystal's structure and ground state.", "r²SCAN+U+rVV10 can choose the wrong magnetic order, or give one to a crystal that really has none."], "caution": "The crystal's structure or ground state is in some doubt; see the notes after the results.", "structure": {"cell": {"a": 3.684, "c": 6.004}, "sites": [["V", "1a", 0, 0, 0], ["Br", "1b", "1/3", "2/3", 0.2568], ["Cl", "1c", "2/3", "1/3", 0.7759]], "relaxed_in": "r²SCAN+U+rVV10 (U = 1 eV on V)", "starting_structure": "a calculated one from the Alexandria database"}, "values": {"band_gap_eV": 4.2, "gap_type": "direct", "least_direct_gap_eV": 4.2, "sizes_of_the_largest_moments_within_atomic_spheres_μB": {"V": 2.5}}, "ground_state": {"method": "r²SCAN+U+rVV10", "program": "dft", "energy_above_hull_meV_per_atom": 10, "band_gap_eV": 3.15, "magnetic_order": "antiferromagnetic"}, "notes_on_the_results": {"notes": ["The remaining notes are on the crystal's structure and ground state.", "A non-collinear magnetic order, of which none was calculated, is likely to be lower.", "In its magnetic order, a distortion strains the crystal by up to 0.6% and shifts atoms by up to 0.03 Å, which is averaged out in the structure that is given."]}, "run_times": {"this_property": ["HSE06 single point with band energies (12 atoms, 3×3×3 k-mesh, bands at 9 k-points, spin-polarised): 2.1 min on 16 vCPUs (Intel Xeon)."]}}